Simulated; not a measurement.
{"case": "As in place of Si at the interface of ZrSi₂(010) on Si(001)", "method": "The results below are calculated by density functional theory, and not measured. Each follows the name of its functional. The learned potential PET-MAD relaxed 238 starting structures. From its lowest, undistorted sites and displacements of the best, r²SCAN in our DFT code (PAW, 500 eV, Gaussian smearing of 0.1 eV) relaxed 23 to 0.02 eV/Å on a shifted 3×3 k-mesh, and gave the listed sites' values on 6×6. The slab has a dipole correction. Its two ends are held, at the distance that PET-MAD's relaxation or else the clean cell gave, unless r²SCAN's stress across it was over 0.3 GPa and so reset that. HSE06, also in our DFT code, ran on the whole cell at r²SCAN's structures. Its value is its difference from r²SCAN on 4×4, added to r²SCAN's. Taking that on 3×3 instead moves the energies and shifts that are given by up to 0.01 eV. For 2 of HSE06's sites our DFT code warned that a state with a gap or unpaired electrons might lie lower, which wasn't pursued. Band edges are the bulk crystal's in the same functional, placed in the cell by the potential at its atoms. For the lower density, only each region's lowest site, and any undistorted rival of a distorted one, were relaxed again by r²SCAN in a wider cell, with spin where they had it and values on 2×2. The meshes leave a change of under about 0.03 eV between the densities unresolved. A site has spin only where a moment is given. Nothing has spin–orbit coupling.", "check_against_measurements": "This method failed its check against measurements: r²SCAN missed 14 segregation and partition energies at silicides and germanides by 0.46 eV (root mean square), against 0.28 eV for guessing zero, though nearly all of those rest on one study each and about half weren't at equilibrium. Its shifts at the lowest site missed 22 measured changes in the effective barrier, mostly at unknown densities of dopant, by 0.26 eV, against 0.29 eV for guessing no change, and had the right sign for only 11 of the 15 that were 0.1 eV or more. No measurement tested the segregation energy from the semiconductor's interior, which site is lowest, the barriers themselves, or any value in HSE06 or at the lower density.", "numerical_checks": "In 24 cases at contacts, r²SCAN single points in VASP came within 0.08 eV of our DFT code's for one segregation energy each and any shift, and a finer k-mesh moved those by up to 0.04 eV. A longer search found no lower site for that energy but for a form of Se in Si that only a dense sheet can take. A slab thinner by a fifth moved four dopants' energies at one contact by up to 0.07 eV from the semiconductor's interior and 0.13 eV from the metal's.", "limits": "This is one ordered interface at 0 K, with one dopant atom in each cell. It has no steps, dislocations, vacancies, clusters or second phases, which can dominate a real sample, and nothing tests whether so much of the dopant would dissolve.", "interface": "Calculated figures here are r²SCAN's, unless another method is named. ZrSi₂ (C49, space group Cmcm, with a = 3.69, b = 14.86 and c = 3.67 Å before straining) is laid with its (010) face on Si(001), and its [1 0 0] direction along the semiconductor's [1 1 0]. The semiconductor has r²SCAN's own lattice, and the contact is strained to fit it, by +4.4% along that direction and +5.0% across it. That leaves it under a mean tension of 7.8 GPa, which a relaxed film lacks. That stress lowers a dopant's energy inside the contact by about 0.24 eV for each 5 Å³ that it adds, and does the opposite for one that shrinks the crystal. This orientation was picked because it fits a small cell, and needn't be the one in which a real film grows. The Si ends in a plane of 4 Si, with 2 bonds between those atoms. The next plane has 4 Zr, and the one over it 4 Si. The bonds from the semiconductor to the contact, up to 1.2 times the sum of the covalent radii, are 12 Si–Zr of 2.77 to 3.00 Å. The slab has 30 Å of the semiconductor under 15 Å of the contact. The contact's far face is held on the strained crystal's sites, and is bare. Hydrogen closes every bond of the semiconductor's far face. The learned potential PET-MAD searched over where each crystal ends and how the two lie, with single atoms of Zr and Si added or removed, and r²SCAN relaxed 10 of its lowest structures. The lowest of those was taken. Short anneals with that potential then found no lower arrangement of the same atoms. The search may have missed a lower structure, and kept only abrupt ones, so any mixing or further reaction of the two crystals is left out. The structure wasn't compared with a measured one.", "definitions": "The segregation energy is that of the cell with As on the lowest site found at the interface, less that with it on the lowest found in one side's interior, both in place of Si. It is negative where the dopant prefers the interface, which reaches from about 3.8 Å under the boundary to 4.7 Å over it. The boundary is the height at which Si, below, meets ZrSi₂. The energies in sites count from that lowest site at the interface. Every cell is neutral and has one dopant, so in an interior too the dopants form a sheet. Its carriers can pass to the other side, 1 to 2 nm away, so that reference isn't a bulk crystal's at a set Fermi level. The shift is the doped cell's barrier for electrons less the clean cell's, from the electrostatic potential at the deep atoms of each side, so that it includes any band bending in the first 1 to 2 nm. The barrier for holes changes by as much the other way. A barrier lies between the Fermi level and a band edge of bulk Si, and is negative where the Fermi level is in that band. As was also tried in place of Zr or as an interstitial, with DFT only where the potential put that near the lowest. Sites that replace different atoms are compared at the chemical potentials that the crystals Si and ZrSi₂ set.", "warnings": ["In r²SCAN the fit leaves ZrSi₂ under a mean tension of 7.8 GPa, which can move a misfitting dopant's energy there by tenths of an eV from a relaxed film's.", "Some of these results are doubtful; see the notes after them."], "dopant_density_in_1e14_per_cm2": 1.69, "segregation_energy_eV": {"from the interior of Si": {"r2SCAN": -0.64, "HSE06": -0.77}, "from the interior of ZrSi₂": {"r2SCAN": 0.2, "HSE06": 0.14}}, "electron_barrier_shift_eV": {"r2SCAN": -0.05, "HSE06": -0.06}, "lowest_site_at_the_interface": {"relaxed_in": "r2SCAN", "place": "the second atomic layer of ZrSi₂", "sort": "in place of Si", "height_over_the_boundary_A": 0.5, "neighbours": "4 Zr at 2.71 Å", "replaces_atom": 94, "moved_off_that_site_A": 0.8}, "partition_energy_eV": {"inside ZrSi₂ less inside Si": {"r2SCAN": -0.84, "HSE06": -0.91}}, "barriers_eV": {"r2SCAN": {"clean": {"for electrons": 0.24, "for holes": 0.54}, "doped": {"for electrons": 0.19, "for holes": 0.59}}, "HSE06": {"clean": {"for electrons": 0.38, "for holes": 0.77}, "doped": {"for electrons": 0.32, "for holes": 0.83}}}, "at_a_lower_density_in_r2SCAN": {"dopant_density_in_1e14_per_cm2": 0.42, "segregation_energy_eV": {"from the interior of Si": -0.71, "from the interior of ZrSi₂": 0.09}, "electron_barrier_shift_eV": -0.01, "neighbours_at_the_interface": "4 Zr at 2.71 Å"}, "sites": [{"relaxed_in": "r2SCAN", "place": "the interior of Si", "sort": "in place of Si", "height_over_the_boundary_A": -15.8, "neighbours": "4 Si at 2.44 Å", "replaces_atom": 44, "counts_as_the_interface": false, "energy_eV": {"r2SCAN": 0.64, "HSE06": 0.77}, "raises_the_upper_ends_levels_against_the_lowers_by_eV": {"r2SCAN": 0.31}}, {"relaxed_in": "r2SCAN", "place": "the seventh atomic layer of Si", "sort": "in place of Si", "height_over_the_boundary_A": -9.0, "neighbours": "4 Si at 2.44 Å", "replaces_atom": 49, "counts_as_the_interface": false, "energy_eV": {"r2SCAN": 0.61}, "raises_the_upper_ends_levels_against_the_lowers_by_eV": {"r2SCAN": 0.26}}, {"relaxed_in": "r2SCAN", "place": "the third atomic layer of Si", "sort": "in place of Si", "height_over_the_boundary_A": -3.6, "neighbours": "4 Si at 2.40 to 2.44 Å", "replaces_atom": 86, "counts_as_the_interface": true, "energy_eV": {"r2SCAN": 0.46, "HSE06": 0.52}, "electron_barrier_shift_eV": {"r2SCAN": -0.28, "HSE06": -0.41}}, {"relaxed_in": "r2SCAN", "place": "the second atomic layer of Si", "sort": "in place of Si", "height_over_the_boundary_A": -2.2, "neighbours": "4 Si at 2.42 to 2.48 Å and 1 Zr at 2.98 Å", "replaces_atom": 87, "counts_as_the_interface": true, "energy_eV": {"r2SCAN": 0.43}, "electron_barrier_shift_eV": {"r2SCAN": -0.26}}, {"relaxed_in": "r2SCAN", "place": "the first atomic layer of Si", "sort": "in place of Si", "height_over_the_boundary_A": -1.2, "neighbours": "3 Si at 2.39 to 2.42 Å and 2 Zr at 2.83 Å", "replaces_atom": 88, "counts_as_the_interface": true, "energy_eV": {"r2SCAN": 0.26}, "electron_barrier_shift_eV": {"r2SCAN": -0.13}}, {"relaxed_in": "r2SCAN", "place": "the second atomic layer of ZrSi₂", "sort": "in place of Si", "height_over_the_boundary_A": 0.5, "neighbours": "4 Zr at 2.71 Å", "replaces_atom": 94, "moved_off_that_site_A": 0.8, "counts_as_the_interface": true, "energy_eV": {"r2SCAN": 0.0, "HSE06": 0.0}, "electron_barrier_shift_eV": {"r2SCAN": -0.05, "HSE06": -0.06}}, {"relaxed_in": "r2SCAN", "place": "the third atomic layer of ZrSi₂", "sort": "in place of Si", "height_over_the_boundary_A": 2.9, "neighbours": "2 Si at 2.61 to 2.85 Å and 6 Zr at 2.80 to 2.89 Å", "replaces_atom": 96, "counts_as_the_interface": true, "energy_eV": {"r2SCAN": 0.08, "HSE06": 0.08}, "electron_barrier_shift_eV": {"r2SCAN": -0.05, "HSE06": -0.06}}, {"relaxed_in": "r2SCAN", "place": "the interior of ZrSi₂", "sort": "in place of Si", "height_over_the_boundary_A": 5.7, "neighbours": "4 Si at 2.81 Å and 4 Zr at 2.83 to 2.85 Å", "replaces_atom": 102, "counts_as_the_interface": false, "energy_eV": {"r2SCAN": -0.2, "HSE06": -0.14}}, {"relaxed_in": "r2SCAN", "place": "the interior of ZrSi₂", "sort": "in place of Si", "height_over_the_boundary_A": 5.8, "neighbours": "4 Si at 2.80 to 2.81 Å and 4 Zr at 2.84 to 2.85 Å", "replaces_atom": 97, "counts_as_the_interface": false, "energy_eV": {"r2SCAN": -0.13}}], "change_in_an_electrons_potential_energy": {"about": "In r²SCAN, with the dopant on that lowest site: the median over the other atoms in slices of 4 Å, against the deep atoms of Si.", "height_over_the_boundary_A": [-29, -26, -23, -19, -14, -10, -6, -2, 2, 6, 10, 14], "eV": [0.0, 0.0, 0.0, 0.0, 0.0, 0.0, 0.0, 0.01, 0.06, 0.05, 0.05, 0.05]}, "structures": {"about": "Cartesian positions in Å, both relaxed in r²SCAN. The doped one has the lowest site at the interface, and began from PET-MAD's relaxed structure. Atoms count from 1.", "cell": [[7.6993, 0.0, 0.0], [0.0, 7.6993, 0.0], [0.0, 0.0, 60.8054]], "boundary_z": 38.57, "held_atoms": [1, 2, 9, 10, 17, 18, 25, 26, 33, 34, 35, 36, 37, 38, 39, 40, 128, 129, 136, 137, 144, 145, 152, 153], "clean": ["Si 1.608 5.773 7.873", "Si 1.956 7.698 9.158", "Si 3.877 3.849 10.517", "Si 3.840 5.773 11.877", "Si 5.765 1.923 13.238", "Si 5.768 3.848 14.598", "Si 7.693 7.697 15.959", "Si 7.693 1.923 17.320", "Si 1.609 1.923 7.872", "Si 1.956 3.848 9.158", "Si 3.877 7.698 10.517", "Si 3.840 1.924 11.877", "Si 5.765 5.773 13.238", "Si 5.768 7.697 14.598", "Si 7.693 3.848 15.959", "Si 7.693 5.772 17.321", "Si 5.459 5.773 7.872", "Si 5.806 7.698 9.158", "Si 0.027 3.849 10.517", "Si 7.690 5.773 11.877", "Si 1.916 1.923 13.238", "Si 1.918 3.848 14.598", "Si 3.843 7.697 15.959", "Si 3.843 1.923 17.321", "Si 5.458 1.924 7.873", "Si 5.806 3.848 9.158", "Si 0.027 7.698 10.517", "Si 7.690 1.924 11.877", "Si 1.916 5.773 13.238", "Si 1.918 7.697 14.598", "Si 3.843 3.847 15.959", "Si 3.843 5.772 17.320", "H 0.135 5.773 7.671", "H 2.174 5.774 6.500", "H 2.177 1.924 6.500", "H 0.136 1.924 7.668", "H 6.028 5.773 6.500", "H 3.986 5.773 7.667", "H 3.985 1.924 7.669", "H 6.026 1.924 6.500", "Si 1.919 5.772 18.682", "Si 1.919 7.697 20.043", "Si 3.844 3.847 21.404", "Si 3.844 5.772 22.765", "Si 5.770 1.922 24.127", "Si 5.769 3.847 25.488", "Si 7.693 7.694 26.850", "Si 7.693 1.922 28.205", "Si 1.926 5.772 29.571", "Si 1.919 7.696 30.932", "Si 3.844 3.822 32.292", "Si 1.918 1.923 18.682", "Si 1.919 3.847 20.043", "Si 3.844 7.697 21.404", "Si 3.844 1.923 22.767", "Si 5.768 5.772 24.127", "Si 5.769 7.697 25.488", "Si 7.693 3.850 26.849", "Si 7.693 5.772 28.217", "Si 1.912 1.922 29.572", "Si 1.919 3.847 30.932", "Si 3.844 0.021 32.293", "Si 5.768 5.772 18.682", "Si 5.768 7.697 20.043", "Si 7.693 3.848 21.404", "Si 7.693 5.772 22.767", "Si 1.918 1.922 24.127", "Si 1.919 3.847 25.488", "Si 3.844 7.700 26.849", "Si 3.844 1.922 28.217", "Si 5.762 5.772 29.572", "Si 5.769 7.696 30.932", "Si 7.694 3.871 32.293", "Si 5.768 1.923 18.682", "Si 5.768 3.848 20.043", "Si 7.693 7.697 21.404", "Si 7.693 1.923 22.765", "Si 1.920 5.772 24.127", "Si 1.919 7.697 25.488", "Si 3.844 3.844 26.850", "Si 3.844 5.772 28.205", "Si 5.776 1.922 29.571", "Si 5.769 3.847 30.932", "Si 7.694 7.672 32.292", "Si 3.846 5.771 33.603", "Si 5.832 1.922 35.013", "Si 5.769 3.846 36.374", "Si 7.694 6.934 37.531", "Si 3.845 1.922 33.701", "Si 5.709 5.771 35.013", "Si 5.768 7.696 36.374", "Si 7.694 4.610 37.532", "Zr 1.920 3.845 39.361", "Si 7.693 1.921 39.808", "Zr 7.693 7.694 42.232", "Si 1.890 1.920 41.453", "Si 7.692 1.920 44.322", "Si 1.919 7.695 44.311", "Zr 1.919 7.695 39.361", "Zr 7.693 3.845 42.232", "Si 1.948 5.770 41.453", "Si 7.692 5.770 44.314", "Si 1.918 3.845 44.311", "Si 7.694 5.770 39.954", "Si 7.695 1.922 33.603", "Si 1.982 5.771 35.013", "Si 1.919 7.696 36.374", "Si 3.844 3.084 37.531", "Si 7.695 5.771 33.701", "Si 1.859 1.922 35.013", "Si 1.919 3.847 36.374", "Si 3.844 0.760 37.532", "Zr 5.769 7.695 39.361", "Si 3.844 5.770 39.808", "Zr 3.843 3.845 42.232", "Si 5.739 5.770 41.453", "Si 3.843 5.770 44.322", "Si 5.768 3.846 44.311", "Zr 5.769 3.845 39.361", "Zr 3.843 7.695 42.232", "Si 5.797 1.920 41.453", "Si 3.843 1.920 44.314", "Si 5.768 7.695 44.311", "Si 3.844 1.920 39.954", "Zr 5.767 1.920 46.422", "Si 3.842 7.695 47.153", "Zr 3.842 5.769 49.407", "Zr 5.765 7.694 53.574", "Si 3.841 5.769 54.305", "Si 5.767 7.694 48.698", "Si 3.841 7.695 51.519", "Si 5.766 5.769 51.524", "Zr 5.768 5.770 46.422", "Si 3.842 3.845 47.153", "Zr 3.842 1.920 49.408", "Zr 5.765 3.844 53.574", "Si 3.841 1.919 54.305", "Si 5.767 3.844 48.699", "Si 3.841 3.843 51.519", "Si 5.768 1.919 51.524", "Zr 1.918 1.920 46.422", "Si 7.692 7.694 47.153", "Zr 7.692 5.769 49.408", "Zr 1.916 7.694 53.574", "Si 7.690 5.769 54.305", "Si 1.917 7.694 48.699", "Si 7.690 7.693 51.519", "Si 1.918 5.769 51.524", "Zr 1.917 5.770 46.422", "Si 7.692 3.845 47.153", "Zr 7.692 1.920 49.407", "Zr 1.916 3.844 53.574", "Si 7.690 1.919 54.305", "Si 1.917 3.844 48.698", "Si 7.690 3.845 51.519", "Si 1.916 1.919 51.524"], "doped": ["Si 1.608 5.773 7.850", "Si 1.956 7.698 9.135", "Si 3.877 3.848 10.493", "Si 3.839 5.773 11.852", "Si 5.764 1.923 13.212", "Si 5.766 3.848 14.572", "Si 7.691 7.697 15.932", "Si 7.691 1.923 17.293", "Si 1.609 1.923 7.849", "Si 1.956 3.848 9.135", "Si 3.877 7.698 10.493", "Si 3.839 1.923 11.852", "Si 5.764 5.773 13.212", "Si 5.766 7.697 14.572", "Si 7.691 3.848 15.932", "Si 7.691 5.772 17.293", "Si 5.459 5.773 7.849", "Si 5.806 7.698 9.135", "Si 0.027 3.848 10.493", "Si 7.689 5.773 11.852", "Si 1.915 1.923 13.212", "Si 1.917 3.848 14.572", "Si 3.841 7.697 15.933", "Si 3.841 1.923 17.293", "Si 5.458 1.924 7.850", "Si 5.806 3.848 9.135", "Si 0.027 7.698 10.493", "Si 7.689 1.923 11.852", "Si 1.915 5.773 13.212", "Si 1.917 7.697 14.572", "Si 3.842 3.848 15.933", "Si 3.841 5.772 17.293", "H 0.135 5.773 7.648", "H 2.174 5.774 6.477", "H 2.177 1.924 6.477", "H 0.136 1.924 7.645", "H 6.028 5.773 6.477", "H 3.986 5.773 7.644", "H 3.985 1.924 7.646", "H 6.026 1.924 6.477", "Si 1.917 5.772 18.654", "Si 1.917 7.697 20.014", "Si 3.841 3.846 21.375", "Si 3.842 5.771 22.734", "Si 5.768 1.921 24.096", "Si 5.767 3.847 25.456", "Si 7.692 7.692 26.817", "Si 7.692 1.921 28.170", "Si 1.926 5.771 29.540", "Si 1.917 7.697 30.898", "Si 3.842 3.819 32.258", "Si 1.916 1.922 18.653", "Si 1.917 3.847 20.014", "Si 3.841 7.697 21.375", "Si 3.842 1.922 22.737", "Si 5.766 5.771 24.096", "Si 5.767 7.695 25.456", "Si 7.692 3.850 26.817", "Si 7.692 5.771 28.186", "Si 1.910 1.921 29.537", "Si 1.917 3.844 30.898", "Si 3.842 0.025 32.258", "Si 5.766 5.772 18.654", "Si 5.766 7.697 20.014", "Si 7.691 3.847 21.375", "Si 7.691 5.772 22.736", "Si 1.916 1.922 24.096", "Si 1.917 3.847 25.457", "Si 3.842 7.698 26.817", "Si 3.843 1.921 28.184", "Si 5.759 5.771 29.540", "Si 5.767 7.697 30.898", "Si 7.692 3.872 32.259", "Si 5.766 1.922 18.653", "Si 5.766 3.847 20.014", "Si 7.691 7.696 21.375", "Si 7.691 1.922 22.734", "Si 1.918 5.771 24.096", "Si 1.917 7.696 25.456", "Si 3.842 3.843 26.817", "Si 3.843 5.771 28.172", "Si 5.776 1.921 29.537", "Si 5.767 3.845 30.898", "Si 7.692 7.671 32.259", "Si 3.842 5.772 33.559", "Si 5.831 1.923 34.983", "Si 5.752 3.851 36.337", "Si 7.691 6.924 37.452", "Si 3.842 1.922 33.675", "Si 5.700 5.773 34.974", "Si 5.752 7.695 36.338", "Si 7.691 4.621 37.450", "Zr 1.891 3.836 39.351", "As 7.693 1.925 39.061", "Zr 7.689 7.665 42.253", "Si 1.840 1.925 41.449", "Si 7.690 1.924 44.324", "Si 1.917 7.704 44.314", "Zr 1.891 7.712 39.351", "Zr 7.689 3.882 42.252", "Si 1.948 5.774 41.466", "Si 7.691 5.772 44.320", "Si 1.916 3.843 44.314", "Si 7.692 5.774 39.980", "Si 7.691 1.922 33.568", "Si 1.984 5.773 34.974", "Si 1.930 7.695 36.338", "Si 3.842 3.096 37.535", "Si 7.691 5.772 33.670", "Si 1.853 1.923 34.984", "Si 1.930 3.851 36.337", "Si 3.842 0.754 37.536", "Zr 5.795 7.714 39.351", "Si 3.842 5.775 39.822", "Zr 3.840 3.855 42.223", "Si 5.734 5.774 41.466", "Si 3.840 5.774 44.327", "Si 5.762 3.843 44.315", "Zr 5.793 3.835 39.351", "Zr 3.840 7.692 42.222", "Si 5.840 1.923 41.449", "Si 3.840 1.923 44.315", "Si 5.762 7.704 44.315", "Si 3.841 1.925 40.035", "Zr 5.766 1.922 46.427", "Si 3.840 7.698 47.156", "Zr 3.840 5.771 49.411", "Zr 5.765 7.694 53.574", "Si 3.841 5.769 54.305", "Si 5.764 7.695 48.701", "Si 3.840 7.696 51.520", "Si 5.766 5.770 51.524", "Zr 5.765 5.772 46.426", "Si 3.840 3.846 47.156", "Zr 3.840 1.921 49.407", "Zr 5.765 3.844 53.574", "Si 3.841 1.919 54.305", "Si 5.764 3.846 48.701", "Si 3.840 3.845 51.520", "Si 5.764 1.920 51.524", "Zr 1.914 1.923 46.427", "Si 7.690 7.698 47.155", "Zr 7.690 5.771 49.407", "Zr 1.916 7.694 53.574", "Si 7.690 5.769 54.305", "Si 1.917 7.695 48.701", "Si 7.690 7.694 51.520", "Si 1.915 5.770 51.524", "Zr 1.915 5.772 46.426", "Si 7.690 3.846 47.155", "Zr 7.690 1.921 49.409", "Zr 1.916 3.844 53.574", "Si 7.690 1.919 54.305", "Si 1.917 3.847 48.701", "Si 7.690 3.846 51.520", "Si 1.917 1.920 51.525"]}, "notes_on_the_results": {"warnings": ["On some of the other sites r²SCAN's Fermi level reaches a band edge, which limits their shifts.", "In r²SCAN As lies lower inside ZrSi₂ than on any site that was found at the interface."]}, "run_times": ["r²SCAN relaxation in our DFT code, 24 runs (156 to 157 atoms): 143 to 279 s each on 16 vCPUs (AMD EPYC).", "search of the dopant's sites with the learned potential PET-MAD (156 atoms): 803 s on 16 vCPUs (AMD EPYC).", "r²SCAN single point in our DFT code, 26 runs (2 to 156 atoms): 3 to 474 s each on 16 vCPUs (AMD EPYC, Intel Xeon).", "HSE06 single point in our DFT code, 12 runs (156 atoms): 221 to 403 s each on 32 vCPUs (AMD EPYC).", "r²SCAN relaxation in our DFT code, 5 runs (624 atoms): 578 to 1,531 s each on 60 vCPUs (AMD EPYC, Intel Xeon).", "run in our DFT code that needed a larger machine, 4 runs (624 atoms): 803 to 904 s each on 60 vCPUs (Intel Xeon).", "r²SCAN single point in our DFT code, 4 runs (624 atoms): 408 to 882 s each on 32 vCPUs (AMD EPYC).", "run in our DFT code that needed a larger machine (624 atoms): 1,073 s on 32 vCPUs (AMD EPYC).", "r²SCAN single point in our DFT code (624 atoms): 629 s on 60 vCPUs (Intel Xeon).", "r²SCAN band edges of a bulk crystal in our DFT code, 2 runs (2 atoms): 5 s each on 16 vCPUs (AMD EPYC).", "HSE06 band edges of a bulk crystal in our DFT code (2 atoms): 7 s on 16 vCPUs (AMD EPYC)."]}